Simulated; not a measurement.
{"formula": "CsLa2CuTeS3", "space_group": "Cmcm", "property": "relaxed structure and formation energy", "method": {"name": "r²SCAN+rVV10", "program": "dft"}, "notes": ["A learned potential took the relaxation's first steps, and DFT finished it. No distortion of lower symmetry was looked for, except any that an order of spins or orbitals brings, so the crystal may be unstable against one.", "The values with spin–orbit coupling rest on a further run, with no atom moved. All the others leave it out.", "The hull is built from a list of measured and predicted phases of these elements, in the same method. Most of those were relaxed by a learned potential and then loosely by DFT, which in a few left the potential's cell as it was.", "In our tests the cohesive energies of 22 transition metals missed by 0.4 eV per atom on average, and a compound carries its elements' errors in proportion.", "A label such as S1 counts that element's sites, in the structure's order.", "Our list of phases has no other structure of this formula, so none was compared.", "r²SCAN+rVV10 puts Cu's and Ag's filled d levels too high, so such a compound's gap is typically 0.6 to 1.1 eV too narrow, and can close."], "values": {"formation_energy_eV_per_atom": -1.851, "energy_above_hull_meV_per_atom": 12, "cohesive_energy_eV_per_atom": 4.99, "band_gap_eV": 1.52, "gap_is_direct": false, "least_direct_gap_eV": 1.55, "density_g_per_cm3": 4.93, "volume_Å3_per_atom": 29.4, "magnetic_order": "none", "formation_energy_with_spin_orbit_eV_per_atom": -1.85, "band_gap_with_spin_orbit_eV": 1.51, "least_direct_gap_with_spin_orbit_eV": 1.54, "dimensions_of_bonding": 3, "is_polar": false, "nearest_neighbours_Å": {"Cu–S": 2.34, "La–S": 2.77, "La–Te": 3.24, "Cs–S": 3.61}, "neighbours": {"Cs": "6 S (2 at 3.61 and 4 at 3.63 Å) and 2 Te at 3.88 Å", "La": "4 S (1 at 2.77, 2 at 2.85 and 1 at 2.93 Å), 2 Te at 3.24 Å and 2 Cu at 3.45 Å [LaS₄Te₂ octahedron, angles 83 to 99°]", "Cu": "4 S (2 at 2.34 and 2 at 2.49 Å) and 4 La at 3.45 Å [CuS₄ tetrahedron, angles 106 to 120°]", "Te": "4 La at 3.24 Å and 2 Cs at 3.88 Å", "S1": "2 Cu at 2.49 Å (120° apart), 2 La at 2.77 Å and 2 Cs at 3.61 Å", "S2": "1 Cu at 2.34 Å, 3 La (2 at 2.85 and 1 at 2.93 Å) and 2 Cs at 3.63 Å"}, "lowest_mixture_of_other_formulas": [{"formula": "La2S3", "space_group": "Pnma", "share_of_atoms": 0.625, "formation_energy_eV_per_atom": -2.538, "structure_is_from": "the Materials Project"}, {"formula": "CsCuTe", "space_group": "C2/m", "share_of_atoms": 0.375, "formation_energy_eV_per_atom": -0.738, "structure_is_from": "OQMD"}], "energy_above_that_mixture_meV_per_atom": 12}, "structure": {"cell": {"a": 4.317, "b": 15.162, "c": 14.371}, "sites": [["Cs", "4c", 0, 0.0964, 0.25], ["La", "8f", 0, 0.3528, 0.0654], ["Cu", "4c", 0, 0.8238, 0.25], ["Te", "4a", 0, 0, 0], ["S", "4c", 0, 0.4058, 0.25], ["S", "8f", 0, 0.2606, 0.6137]], "relaxed_in": "r²SCAN+rVV10", "before_relaxation": {"source": "a calculated one from the Open Quantum Materials Database", "space_group": "Cmcm", "cell": {"a": 4.346, "b": 15.284, "c": 14.358}, "sites": [["Cs", "4c", 0, 0.0997, 0.25], ["La", "8f", 0, 0.3534, 0.0654], ["Cu", "4c", 0, 0.8287, 0.25], ["Te", "4a", 0, 0, 0], ["S", "4c", 0, 0.4088, 0.25], ["S", "8f", 0, 0.2574, 0.6125]]}}, "notes_on_the_results": {"notes": ["Through its 2 Te and 4 S, La shares edges with 5 La and 2 Cu, and corners with 3 La (La–S/Te–La 146 to 180°) and 1 Cu. Through its 4 S, Cu shares edges with 4 La, and corners with 2 La and 2 Cu (Cu–S–Cu 120°). That count leaves out Cs.", "The formation energy is relative to bcc Cs, double hcp La, fcc Cu, trigonal Te and orthorhombic S₈.", "No moments survive from a start with parallel spins.", "The band gap is indirect, from a point near k = (0, 1, 0.44) to the zone-boundary point k = (0, 1, 0). At their nearest, the two edges' k-points lie 0.19 Å⁻¹ apart. The least direct gap lies at the zone-boundary point k = (0, 1, 0). Here k is in the reciprocal axes of the conventional cell."], "on_the_method": {"known_error": "On compounds with a large volume per atom in our tests, it missed measured formation enthalpies by 0.06 eV per atom and volumes by 1.7% on average. Its competing phases and elements may have used any of our builds. Put on one zero, their energies agreed within 0.13 meV per atom in nine of ten, but about one magnetic run in fifty ended in another state."}}, "run_times": {"relaxation_and_ground_state": ["The learned potential PET-MAD, first guess at the structure, which DFT may not use (16 atoms): 12 s on 4 vCPUs (AMD EPYC).", "r²SCAN+rVV10 single point, 2 runs (16 atoms): 14 s (12 k-points) and 54 s (24 k-points, spin-polarised) on 4 vCPUs (Intel Xeon).", "r²SCAN+rVV10 single point (16 atoms, 96 k-points): 7 s on 16 vCPUs (AMD EPYC).", "r²SCAN+rVV10 relaxation (16 atoms, 24 k-points, 5 steps): 17 s on 16 vCPUs (Intel Xeon).", "r²SCAN+rVV10 single point with band energies, 2 runs (16 atoms, 24 k-points): 15 s (bands at 60 k-points) and 18 s (bands at 24 k-points) on 16 vCPUs (Intel Xeon).", "r²SCAN+rVV10 single point with band energies (16 atoms, 24 k-points, bands at 9 k-points): 42 s on 4 vCPUs (Intel Xeon).", "r²SCAN+rVV10+SOC single point with band energies (16 atoms, 12 k-points, bands at 12 k-points): 12 s on 16 vCPUs (AMD EPYC).", "Together these used 27 vCPU-minutes."]}}